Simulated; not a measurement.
{"series": "Knocking atoms off bare rutile SnO₂(110), along the normal", "what_changes": "the kicked atoms", "about": "These values are gathered from the members' own records, and the series may have further members that aren't given here. A pair of members is compared in the methods that have both. The methods disagree on it if two put it in opposite orders, each by more than any stated margin, and it's otherwise too close to tell if one is within that margin. Signs are counted likewise. A percentage is null where the mean size is within the margin. Agreement between methods doesn't show that they're right.", "quantities": [{"quantity": "the least kick that takes it off, in eV", "methods_and_checks": ["Molecular dynamics in r²SCAN in VASP, on few k-points, with each threshold found to within 3%. Where surfaces are compared, each has one site, chosen for its few bonds to the host, and beside a foreign atom if any is. It needn't be the easiest site. A group's atoms all get the same velocity, and the threshold for a recoil of just one of them could be quite different. A sample was searched again in other functionals. Three thresholds in r²SCAN were checked against electron-beam damage. A threshold's largest part is the energy to free an atom, which was checked by 24 elements' cohesive energies, without zero-point or spin–orbit terms. In r²SCAN those are a mean of 0.36 eV (6%) off, and the differences between elements 0.51 eV (25%), of which 94% have the right sign. The three thresholds meet the marks that were set beforehand, and those differences miss theirs, of 20%. Neither check has a surface of this sort, so it's unchecked."], "members": [{"member": "O from atom 138, with 2 bonds to Sn", "note": "Its own record lists doubts.", "r²SCAN": 5.91}, {"member": "Sn from atom 114, with 5 bonds to O", "r²SCAN": 15.4}]}, {"quantity": "the frozen removal energy, in eV", "methods_and_checks": ["In VASP, on few k-points. The energy to take the kicked atoms far away with every atom frozen, theirs and the slab's, as single points on the r²SCAN structure. The slab and the free atoms are each neutral, and each the lowest that a few starting spins led to. The other methods start from r²SCAN's electronic states, and only rVV10 has long-range dispersion. Nothing relaxes, so it's more than a desorption energy. It can't be measured."], "members": [{"member": "O from atom 138, with 2 bonds to Sn", "note": "Its own record lists doubts.", "r²SCAN": 5.53, "r²SCAN+rVV10": 5.6, "PBEsol": 5.63, "RPBE": 4.88, "HSE06": 5.29}, {"member": "Sn from atom 114, with 5 bonds to O", "r²SCAN": 14.9, "r²SCAN+rVV10": 15.23, "PBEsol": 14.51, "RPBE": 12.48, "HSE06": 15.48}], "agreement": {"margin": 0.1, "all methods": {"on_each_member's_sign": {"agree": 2, "disagree": 0}, "on_each_pair's_order": {"agree": 1, "disagree": 0}}, "r²SCAN+rVV10 against r²SCAN": {"on_each_member's_sign": {"agree": 2, "disagree": 0}, "on_each_pair's_order": {"agree": 1, "disagree": 0}, "mean_difference": 0.2, "mean_absolute_difference_as_percent_of_the_mean_size": 2.0, "mean_absolute_difference_in_changes_between_members_as_percent_of_their_mean_size": 2.8}, "PBEsol against r²SCAN": {"on_each_member's_sign": {"agree": 2, "disagree": 0}, "on_each_pair's_order": {"agree": 1, "disagree": 0}, "mean_difference": -0.145, "mean_absolute_difference_as_percent_of_the_mean_size": 2.4, "mean_absolute_difference_in_changes_between_members_as_percent_of_their_mean_size": 5.2}, "RPBE against r²SCAN": {"on_each_member's_sign": {"agree": 2, "disagree": 0}, "on_each_pair's_order": {"agree": 1, "disagree": 0}, "mean_difference": -1.54, "mean_absolute_difference_as_percent_of_the_mean_size": 15.0, "mean_absolute_difference_in_changes_between_members_as_percent_of_their_mean_size": 18.9}, "HSE06 against r²SCAN": {"on_each_member's_sign": {"agree": 2, "disagree": 0}, "on_each_pair's_order": {"agree": 1, "disagree": 0}, "mean_difference": 0.17, "mean_absolute_difference_as_percent_of_the_mean_size": 4.0, "mean_absolute_difference_in_changes_between_members_as_percent_of_their_mean_size": 8.8}}}]}